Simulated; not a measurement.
{"formula": "C8H15NO6", "space_group": "P2_1", "property": "refractive index and optical absorption", "method": {"name": "r²SCAN+rVV10 by independent particles, moved to HSE06's gap, without excitons, local fields, phonons or spin–orbit coupling", "program": "dft", "known_error": "In our tests on three crystals of molecules or rare-gas atoms the refractive index was 6 to 9% too high, partly because their relaxed cells are denser than the measured ones."}, "notes": ["The onsets rest on HSE06's gap, which is too narrow in such crystals, and leave out excitons, which lower a real edge and so take back much of that error, or reverse it. In our two tests, that gap lay 0.3 and 0.4 eV above the measured edge of absorption.", "Coordinates of k are in the reciprocal axes of the conventional cell.", "The remaining notes are on the crystal's structure and ground state.", "In a crystal of molecules, the gap in r²SCAN+rVV10 was typically 35 to 45% narrower than by G₀W₀ in our tests."], "values": {"refractive_index_at_long_wavelengths": 1.59, "electronic_permittivity": 2.52, "refractive_index_at_589_nm": 1.6, "refractive_index_at_589_nm_by_polarisation": {"at 29° from c": 1.57, "along b": 1.6, "at 18° from a": 1.63}, "birefringence_at_long_wavelengths": 0.056, "birefringence_at_589_nm": 0.06, "abbe_number": 69, "onset_of_direct_absorption_at_1_per_μm_eV": 6.48, "onset_above_band_gap_eV": 0.11, "onset_of_direct_absorption_at_10_per_μm_eV": 6.88, "direct_absorption_at_589_nm_per_μm": 0, "efficiency_of_an_ideal_solar_cell_0.5_μm_thick_by_direct_absorption_percent": 0.0}, "structure": {"cell": {"a": 4.479, "b": 15.596, "c": 6.83, "beta": 100.82}, "sites": [["C", "2a", -0.0181, 0, 0.0261], ["C", "2a", 0.0129, 0.1318, 0.3226], ["C", "2a", 0.0704, 0.2755, 0.4724], ["C", "2a", 0.0827, 0.9735, 0.2433], ["C", "2a", 0.1335, 0.6413, 0.8979], ["C", "2a", 0.1446, 0.4278, 0.1122], ["C", "2a", 0.2144, 0.0524, 0.3625], ["C", "2a", 0.4986, 0.7206, 0.1124], ["H", "2a", 0.0176, 0.8745, 0.907], ["H", "2a", 0.0262, 0.4834, 0.3479], ["H", "2a", 0.0361, 0.1646, 0.0168], ["H", "2a", 0.1187, 0.4504, 0.7021], ["H", "2a", 0.1692, 0.6263, 0.5914], ["H", "2a", 0.1771, 0.0284, 0.9723], ["H", "2a", 0.2342, 0.3277, 0.5122], ["H", "2a", 0.2674, 0.8656, 0.3543], ["H", "2a", 0.32, 0.7419, 0.1902], ["H", "2a", 0.3593, 0.4055, 0.0758], ["H", "2a", 0.3435, 0.2733, 0.8934], ["H", "2a", 0.4033, 0.2144, 0.371], ["H", "2a", 0.4305, 0.0652, 0.3145], ["H", "2a", 0.4659, 0.0071, 0.6119], ["H", "2a", 0.3837, 0.1658, 0.8083], ["O", "2a", 0.1942, 0.7806, 0.4984], ["O", "2a", 0.2083, 0.4556, 0.3147], ["O", "2a", 0.2521, 0.5626, 0.9803], ["O", "2a", 0.2677, 0.0368, 0.5713], ["O", "2a", 0.3097, 0.9095, 0.2598], ["O", "2a", 0.3716, 0.6989, 0.9103], ["N", "2a", 0.1848, 0.2085, 0.391]], "relaxed_in": "r²SCAN+rVV10", "starting_structure": "a measured one from the Crystallography Open Database"}, "ground_state": {"method": "r²SCAN+rVV10", "program": "dft", "energy_above_hull_meV_per_atom": 206, "magnetic_order": "none"}, "notes_on_the_results": {"notes": ["Every transition is moved up by 1.33 eV, which makes the least direct gap 6.40 eV, as in HSE06. The band gap in HSE06 is 6.37 eV, and without phonons nothing is absorbed between the two.", "The transition across r²SCAN+rVV10's least direct gap, at the zone-boundary point k = (0.5, 0, −0.5), is weak: its Kane energy 2|p|²/m is 0.03 eV, as a mean over polarisations. Several states lie at each end, and the Kane energy is summed over those at one end. The first transition at that point whose mean Kane energy is 1 eV or more lies 2.42 eV higher.", "Some polarisation reaches 1 per μm at 6.42 eV, and at 7.03 eV all of them do, a spread of 0.61 eV. The first polarisation lies at 9° from c and the last at 49° from a, 61° apart.", "Up to 13 eV, the mean ε₂, smoothed by 0.1 eV, has peaks of 1.2 at 7.1 eV and 0.76 at 7.7 eV."]}, "run_times": {"this_property": ["HSE06 single point with band energies (60 atoms, 12 k-points, bands at 7 k-points): 22 s on 16 vCPUs (AMD EPYC).", "r²SCAN+rVV10 single point with independent-particle optics (60 atoms, 40 k-points, 20-point k-mesh for the optics, 215 bands, k·p interpolation between the k-points): 25 s on 16 vCPUs (AMD EPYC).", "r²SCAN+rVV10 single point with independent-particle optics (60 atoms, 40 k-points, 1 k-point for the optics, 90 empty bands): 18 s on 16 vCPUs (AMD EPYC).", "Together these used 17 vCPU-minutes."]}}